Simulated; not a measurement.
{"formula": "Y6Ge2Te3S", "space_group": "C2/m", "property": "relaxed structure and formation energy", "method": {"name": "r²SCAN+rVV10", "program": "dft"}, "notes": ["A learned potential took the relaxation's first steps, and DFT finished it. No distortion of lower symmetry was looked for, except any that an order of spins or orbitals brings, so the crystal may be unstable against one.", "The values with spin–orbit coupling rest on a further run, with no atom moved. All the others leave it out.", "The hull is built from a list of measured and predicted phases of these elements, in the same method. Most of those were relaxed by a learned potential and then loosely by DFT, which in a few left the potential's cell as it was.", "In our tests the cohesive energies of 22 transition metals missed by 0.4 eV per atom on average, and a compound carries its elements' errors in proportion.", "The states at the Fermi level are averaged over about 0.1 eV.", "A label such as Y1 counts that element's sites, in the structure's order.", "Our list of phases has no other structure of this formula, so none was compared."], "structure": {"cell": {"a": 18.503, "b": 4.177, "c": 8.514, "beta": 105.04}, "sites": [["Y", "4i", 0.1603, 0, 0.6007], ["Y", "4i", 0.173, 0, 0.0647], ["Y", "4i", 0.4917, 0, 0.269], ["Ge", "4i", 0.3344, 0, 0.1704], ["Te", "2a", 0, 0, 0], ["Te", "4i", 0.3349, 0, 0.6665], ["S", "2c", 0, 0, 0.5]], "relaxed_in": "r²SCAN+rVV10", "before_relaxation": {"source": "a calculated one from the Alexandria database", "space_group": "C2/m", "cell": {"a": 18.615, "b": 4.2, "c": 8.562, "beta": 105.13}, "sites": [["Y", "4i", 0.1596, 0, 0.6], ["Y", "4i", 0.1729, 0, 0.0644], ["Y", "4i", 0.4917, 0, 0.2696], ["Ge", "4i", 0.3342, 0, 0.1706], ["Te", "2a", 0, 0, 0], ["Te", "4i", 0.3347, 0, 0.6669], ["S", "2c", 0, 0, 0.5]]}}, "values": {"formation_energy_eV_per_atom": -1.624, "energy_above_hull_meV_per_atom": 15, "cohesive_energy_eV_per_atom": 5.35, "band_gap_eV": 0.0, "states_at_fermi_level_per_eV_per_atom": 0.32, "unenhanced_sommerfeld_coefficient_mJ_per_K2_per_mol_of_atoms": 0.76, "density_g_per_cm3": 5.72, "volume_Å3_per_atom": 26.48, "magnetic_order": "none", "formation_energy_with_spin_orbit_eV_per_atom": -1.62, "band_gap_with_spin_orbit_eV": 0.0, "states_at_fermi_level_with_spin_orbit_per_eV_per_atom": 0.32, "dimensions_of_bonding": 3, "is_polar": false, "nearest_neighbours_Å": {"Y–Ge": 2.81, "Y–S": 2.85, "Y–Te": 3.1}, "neighbours": {"Y1": "2 Ge at 2.84 Å, 1 S at 2.87 Å and 3 Te (2 at 3.11 and 1 at 3.13 Å)", "Y2": "3 Ge (2 at 2.87 and 1 at 2.89 Å) and 3 Te (1 at 3.10 and 2 at 3.13 Å)", "Y3": "1 Ge at 2.81 Å, 2 S at 2.85 Å and 3 Te (1 at 3.11 and 2 at 3.13 Å)", "Ge": "6 Y at 2.81 to 2.89 Å [octahedron, angles 86 to 95°]", "Te1 and Te2": "6 Y at 3.10 to 3.13 Å [TeY₆ octahedron, angles 83 to 97°]", "S": "6 Y (4 at 2.85 and 2 at 2.87 Å) [SY₆ octahedron, angles 86 to 94°]"}, "shortest_distances_of_other_pairs_Å": {"Y–Y": 3.86}, "lowest_mixture_of_other_formulas": [{"formula": "Y3GeTe2", "space_group": "C2/m", "share_of_atoms": 0.75, "formation_energy_eV_per_atom": -1.526, "structure_is_by_analogy": true}, {"formula": "Y3GeS2", "space_group": "Immm", "share_of_atoms": 0.25, "formation_energy_eV_per_atom": -1.975, "structure_is_by_analogy": true}], "energy_above_that_mixture_meV_per_atom": 15}, "notes_on_the_results": {"notes": ["Through its 3 Te and 1 S, Y1 shares edges with 5 Y, and corners with 10 Y (Y–S/Te–Y 84 to 180°). Through its 3 Te, Y2 shares edges with 3 Y, and corners with 9 Y (Y–Te–Y 83 to 180°). Through its 3 Te and 2 S, Y3 shares edges with 8 Y, and corners with 9 Y (Y–S/Te–Y 83 to 180°). That count leaves out Ge.", "The formation energy is relative to hcp Y (ferromagnetic in r²SCAN+rVV10, unlike the real metal; the moments lower that metal by about 40 meV per Y atom), diamond Ge, trigonal Te and orthorhombic S₈.", "No lower state came from starting with parallel or opposed spins."], "on_the_method": {"known_error": "On compounds with a large volume per atom in our tests, it missed measured formation enthalpies by 0.06 eV per atom and volumes by 1.7% on average. Its competing phases and elements may have used any of our builds. Put on one zero, their energies agreed within 0.13 meV per atom in nine of ten, but about one magnetic run in fifty ended in another state."}}, "run_times": {"relaxation_and_ground_state": ["The learned potential PET-MAD, first guess at the structure, which DFT may not use (12 atoms): 11 s on 4 vCPUs (AMD EPYC).", "r²SCAN+rVV10 single point (12 atoms, 36 k-points, spin-polarised): 23 s on 4 vCPUs (AMD EPYC).", "r²SCAN+rVV10 single point, 12 runs: from 6 s (12 atoms, 108 k-points, light settings) to 34 s (24 atoms, 60 k-points, spin-polarised, light settings) on 16 vCPUs (AMD EPYC), summing to 3.5 min.", "r²SCAN+rVV10 relaxation (12 atoms, 135 k-points, 5 steps): 17 s on 16 vCPUs (AMD EPYC).", "r²SCAN+rVV10 single point with band energies (12 atoms, 160 k-points, bands at 225 k-points): 23 s on 16 vCPUs (AMD EPYC).", "r²SCAN+rVV10 single point with density of states (12 atoms, 80 k-points, 640-point k-mesh for the density of states): 16 s on 16 vCPUs (AMD EPYC).", "r²SCAN+rVV10+SOC single point with density of states (12 atoms, 80 k-points, 640-point k-mesh for the density of states): 61 s on 16 vCPUs (AMD EPYC).", "Together these used 89 vCPU-minutes."]}}